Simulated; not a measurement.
{"formula": "Ca3Ni7Ga2", "space_group": "R-3m", "property": "optical response and colour of a metal", "method": {"name": "r²SCAN", "program": "dft", "known_error": "In our tests on 21 metals, its reflectance near 633 nm missed the measured one by 4 percentage points in the median, but by 19 to 28 in copper, TiN and AuAl₂, and in an earlier test by 38 in VN."}, "notes": ["The spectrum is that of independent particles, without local fields or spin–orbit coupling. The free electrons' damping isn't calculated, but taken as 0.1 eV. The transitions between bands are smeared by 0.1 eV, and their lifetimes, which would smooth peaks and dips, are left out.", "A reflectance is a flat surface's at normal incidence, and the colour is that of its mirror reflection in daylight. They and ε are means over polarisations. The film is free-standing and has that mean ε, and the sunlight is AM1.5G. The sphere is far smaller than the wavelength, and a value for a range is a mean over photon energy.", "The lowest plasmon is taken as the first energy at which ε₁ rises through zero with an ε₂ under 2, or under 5 if that zero is sharp. The strongest peak of energy loss can lie far higher. Over 8 eV ε₁ often grazes zero, so the plasmon can be many eV wide, and another zero could have counted. Its energy hasn't been tested against measurement."], "structure": {"cell": {"a": 5.157, "c": 23.402}, "sites": [["Ca", "3a", 0, 0, 0], ["Ca", "6c", 0, 0, 0.1409], ["Ni", "3b", 0, 0, 0.5], ["Ni", "18h", 0.1628, 0.8372, 0.4142], ["Ga", "6c", 0, 0, 0.3316]], "relaxed_in": "r²SCAN", "starting_structure": "a calculated one from the Alexandria database"}, "values": {"unscreened_plasma_energy_of_free_electrons_eV": 2.98, "least_unscreened_plasma_energy_over_polarisations_eV": 2.36, "polarisation_of_plasmon_and_onset": "along c", "lowest_plasmon_eV": 9.74, "interband_onset_eV": null, "reflectance_percent": {"450 nm": 47, "550 nm": 58, "633 nm": 63, "650 nm": 64}, "permittivity_at_633_nm": {"ε1": -8.6, "ε2": 15}, "interband_ε2": {"0.5 eV": 99, "0.75 eV": 62, "1 eV": 48, "1.25 eV": 32, "1.5 eV": 21, "2 eV": 15, "3 eV": 8.2, "5 eV": 5.2}, "plasmonic_quality_−ε1/ε2_at_633_nm": 0.56, "colour_CIELAB": {"L*": 81, "a*": 0, "b*": 10, "C*": 10}, "sunlight_absorbed_by_an_opaque_piece_percent": 37, "daylight_through_a_10_nm_film_percent": 33, "width_of_hyperbolic_range_eV": 0.0, "absorption_of_a_small_sphere_in_water_um2_per_um3": {"400 to 700 nm": 24, "700 to 1350 nm": 4.6}, "mean_interband_ε2_from_800_to_2500_nm": 50}, "ground_state": {"method": "r²SCAN", "program": "dft", "energy_above_hull_meV_per_atom": 9, "magnetic_order": "none"}, "notes_on_the_results": {"notes": ["The free electrons' plasma energy is 2.98 eV (2.4 across c and 3.9 along c). The plasmon is given for light polarised along c, where the crystal conducts best. With the transitions between bands, the lowest plasmon lies at 9.74 eV, where that polarisation's ε₁ rises through zero and ε₂, with the free electrons' part, is 1.9.", "Up to 8 eV, the mean ε₂ of the transitions between bands has a local peak of 9.9 at 4.0 eV. For light polarised along c, the ε₂ of the transitions between bands is already over 1 at 0.3 eV, the lowest energy that is looked at, so no onset is given. A clear window, in which it stays under 1 just above the plasmon, is looked for only where the plasmon lies under 5 eV.", "At 633 nm, depending on the polarisation, it reflects 60% across c and 69% along c, a contrast of 9 points.", "The absorption of a small sphere of it in water has no strong, clear peak between 0.5 and 5 eV, but rises to 102 μm² per μm³ by 5 eV. The sphere's plasmon needs ε₁ near −3.5 and a small ε₂.", "From 3.21 eV to 4.10 eV, ε₁ is negative for one polarisation and positive for another, and that is the widest of several such stretches. But to count as hyperbolic it has to be larger in size than ε₂ in both, and no such range is 0.05 eV wide. Within that stretch it comes nearest at 3.82 eV, where ε is 3.1 + 9.1i across c and −3.0 + 9.0i along c."]}, "run_times": {"this_property": ["r²SCAN single point with independent-particle optics (12 atoms, 392 k-points, 198 bands, k·p interpolation between the k-points): 3.2 min on 4 vCPUs (AMD EPYC)."]}}